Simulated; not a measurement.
{"material": "YS on GaN(10-10)", "family": "contacts to nitride semiconductors", "design": {"semiconductor": "GaN", "face": "(10-10)", "contact": "YS"}, "name": "YS on GaN(10-10)", "semiconductor": "GaN", "semiconductor_face": "(10-10)", "contact": "YS", "contact_structure": "relaxed from COD 1539528", "contact_space_group": "Fm-3m", "spin": "none, so any magnetic order is left out", "terminating_element": null, "segregated_element": null, "method": "Periodic cells of alternating semiconductor and contact, each with two interfaces and its own orientation of the contact, which takes the strain. The learned potential PET-MAD chose each cell's endings and arrangement. Our DFT code then relaxed all but the semiconductor's middle in r²SCAN (PAW, 480 eV). A barrier joins r²SCAN's Fermi level to the bulk's HSE06 band edges through the electrostatic potential in that middle, with spin–orbit coupling in the valence edge. It and the interface energy are means of the cell's two interfaces. The interface energy is against the bulk semiconductor and the strained contact, whose strain energy is the learned potential's, at the chemical potentials given, which are in the middle of any range that is left free, and against the pure element for any added atoms. That with no reservoir has each cell at the potentials that favour it least, of those that the two crystals allow. A relaxation has settled once its forces are under 0.12 eV/Å and the next step promises under 0.03 eV, or once they are under 0.35 eV/Å and two steps have gained under 0.03 eV.", "check_against_measurements": {"summary": "This method failed its comparison with measurements on such contacts. Against published electron barriers of 13 contacts on GaN and AlN, it was 1.16 eV off (root mean square), though studies of n-type and p-type layers differ by more than that among themselves. Within one study, the difference between two contacts was 1.00 eV off, which is worse than the 0.42 eV of predicting none. AlGaN₂, BN, most compounds and interface energies are unchecked. That comparison came before the search was made to favour stoichiometric faces, and a rerun of most of its cases was still worse than predicting none. The calculated gaps of GaN and AlN are 3.15 and 5.61 eV, against a measured 3.43 (Liu et al., MRS Proceedings) and 6.02 (Physical Review B 82, 075208, 2010). So these values are this method's, and aren't known to be a real contact's.", "properties": {}}, "notes": ["with one cell, the barrier is that of the arrangement found, and another search could give a different one", "every interface is clean and at 0 K; the search lets the outer 3 to 4 Å of each crystal mix, which for a reactive metal can take up most or all of the contact, as that may be only 11 Å thick", "the search is short and can miss the lowest arrangement, and the barriers have no image lowering or band bending", "the k-mesh is shifted to leave out the zone's centre, so states at a band's very edge aren't sampled; a negative barrier means that the Fermi level lies in the band, and its size is rough", "VASP supplied the band edges' small steps from the k-mesh to the true extrema, and the spin–orbit shift", "in choosing the cells, any more or less N than a stoichiometric face has was priced at whichever end of the semiconductor's range of chemical potentials favours it least"], "caution": "Some of these results are doubtful; see the notes after them.", "electron_barrier_eV": 0.62, "hole_barrier_eV": 2.53, "hse06_band_gap_eV": 3.15, "interface_energy_J_per_m2": 0.82, "interface_energy_with_no_reservoir_J_per_m2": 1.17, "values_are": "means over the cells", "cells_without_a_result": 0, "barrier_standard_error_eV": 0.89, "barrier_standard_error_is": "from the difference between a cell's two interfaces", "chemical_potentials_against_the_elements_eV": {"Ga": -0.65, "N": -0.65, "Y": -2.28, "S": -2.28}, "cells": [{"contact_face": "(111)", "contact_strains_percent": [6.3, -5.8], "area_angstrom2": 66.2, "formula": "Ga63N64S20Y19", "electron_barrier_eV": 0.62, "hole_barrier_eV": 2.53, "interface_energy_J_per_m2": 0.82, "rough_electron_barriers_at_the_semiconductors_upper_and_lower_faces_from_the_field_in_its_middle_eV": [-0.28, 1.51], "k_mesh": [4, 4, 1], "largest_force_eV_per_angstrom": 0.057, "relaxation_settled": true, "thickest_mixed_layer_angstrom": 1.2, "contact_atoms": 39, "contact_atoms_over_3.6_angstrom_from_the_semiconductors": 25, "structure_from_the_learned_potential": {"lattice_angstrom": [[-6.377, 0.0, 0.0], [-3.188, -10.388, 0.0], [1.029, -2.578, 36.099]], "species": ["Y", "Y", "Y", "Y", "Y", "S", "S", "S", "S", "S", "Y", "Y", "Ga", "Y", "Y", "N", "N", "Ga", "N", "N", "Ga", "N", "Ga", "Ga", "Ga", "N", "N", "N", "Ga", "Ga", "N", "N", "N", "Ga", "Ga", "Ga", "N", "N", "N", "N", "Ga", "N", "Ga", "Ga", "Ga", "Ga", "N", "Ga", "N", "Ga", "N", "Ga", "N", "Ga", "N", "Ga", "N", "Ga", "N", "Ga", "N", "Ga", "N", "Ga", "N", "Ga", "N", "Ga", "N", "Ga", "N", "Ga", "N", "Ga", "N", "Ga", "N", "Ga", "N", "Ga", "N", "Ga", "N", "Ga", "N", "Ga", "N", "Ga", "N", "Ga", "N", "Ga", "N", "Ga", "N", "Ga", "N", "Ga", "N", "Ga", "N", "Ga", "N", "Ga", "N", "Ga", "N", "Ga", "N", "Ga", "Ga", "Ga", "Ga", "N", "N", "N", "N", "N", "N", "Ga", "Ga", "Ga", "Ga", "N", "N", "Ga", "Ga", "N", "N", "N", "N", "Ga", "Ga", "Ga", "N", "N", "Ga", "Ga", "N", "N", "Ga", "Y", "Y", "S", "S", "S", "S", "S", "Y", "Y", "Y", "S", "S", "S", "S", "S", "Y", "Y", "Y", "Y", "Y", "S", "S", "S", "S", "S"], "cartesian_positions_angstrom": [[-5.21, -6.955, -15.314], [-5.164, -2.826, -15.292], [-2.011, -4.88, -15.254], [-8.405, -9.078, -15.231], [-2.001, -0.721, -15.2], [-2.997, -2.815, -13.678], [-3.084, -7.014, -13.665], [-6.098, -4.856, -13.633], [-6.127, -0.815, -13.617], [-6.196, -8.994, -13.576], [-7.277, -6.885, -12.197], [-0.902, -2.794, -12.078], [-4.328, -8.566, -11.716], [-4.851, -0.052, -10.663], [-4.726, -4.847, -10.577], [-4.852, -7.204, -10.402], [-4.873, -2.275, -10.329], [-7.938, -5.103, -10.155], [-7.978, -7.238, -10.162], [-1.576, -1.961, -10.125], [-1.557, -0.069, -9.956], [-6.376, -9.778, -9.266], [-3.215, -2.596, -9.236], [-6.356, -7.808, -9.229], [-3.195, -7.757, -9.209], [-3.172, -9.737, -9.162], [-3.108, -4.546, -9.149], [-6.38, -4.565, -9.116], [-6.356, -2.627, -9.1], [-3.205, -0.002, -7.366], [-6.365, -7.177, -7.401], [-3.207, -1.956, -7.398], [-3.205, -7.148, -7.388], [-3.18, -5.186, -7.334], [-6.371, -5.216, -7.321], [-6.364, 0.01, -7.319], [-6.378, -1.942, -7.326], [-4.793, -9.756, -6.445], [-7.962, -9.74, -6.437], [-4.776, -4.556, -6.423], [-7.97, -7.787, -6.453], [-1.589, -4.562, -6.412], [-4.785, -7.8, -6.438], [-1.61, -2.607, -6.435], [-4.778, -2.605, -6.421], [-1.594, -5.196, -4.58], [-7.972, -7.153, -4.616], [-4.781, -5.196, -4.584], [-4.784, -7.153, -4.609], [-7.968, -10.384, -4.585], [-4.781, -1.951, -4.6], [-4.786, -10.389, -4.59], [-1.599, -1.955, -4.608], [-3.188, -7.789, -3.682], [-3.188, -9.746, -3.682], [-6.377, -7.789, -3.682], [-6.377, -9.746, -3.682], [-6.377, -2.595, -3.682], [-6.377, -4.552, -3.682], [-3.188, -2.595, -3.682], [-3.188, -4.552, -3.682], [-6.377, -5.192, -1.841], [-6.377, -7.148, -1.841], [-3.188, -5.192, -1.841], [-3.188, -7.148, -1.841], [-6.377, -10.386, -1.841], [-3.188, -1.955, -1.841], [-3.188, -10.386, -1.841], [-6.377, -1.955, -1.841], [-7.971, -7.789, -0.92], [-7.971, -9.746, -0.92], [-4.783, -7.789, -0.92], [-4.783, -9.746, -0.92], [-4.783, -2.595, -0.92], [-4.783, -4.552, -0.92], [-1.594, -2.595, -0.92], [-1.594, -4.552, -0.92], [-4.783, -5.192, 0.92], [-4.783, -7.148, 0.92], [-1.594, -5.192, 0.92], [-7.971, -7.148, 0.92], [-4.783, -10.386, 0.92], [-1.594, -1.955, 0.92], [-7.971, -10.386, 0.92], [-4.783, -1.955, 0.92], [-6.377, -7.789, 1.841], [-6.377, -9.746, 1.841], [-3.188, -7.789, 1.841], [-3.188, -9.746, 1.841], [-3.188, -2.595, 1.841], [-3.188, -4.552, 1.841], [-6.377, -2.595, 1.841], [-6.377, -4.552, 1.841], [-3.188, -5.192, 3.682], [-3.188, -7.148, 3.682], [-6.377, -5.192, 3.682], [-6.377, -7.148, 3.682], [-3.188, -10.386, 3.682], [-6.377, -1.955, 3.682], [-6.377, -10.386, 3.682], [-3.188, -1.955, 3.682], [-4.779, -7.792, 4.57], [-4.776, -9.745, 4.604], [-7.975, -7.793, 4.58], [-7.978, -9.746, 4.606], [-1.595, -2.596, 4.59], [-1.601, -4.55, 4.602], [-4.782, -2.594, 4.59], [-4.775, -4.547, 4.6], [-1.566, -0.008, 6.421], [-7.995, -5.194, 6.42], [-4.751, -5.185, 6.419], [-4.806, -0.007, 6.426], [-4.773, -7.144, 6.429], [-7.984, -7.155, 6.45], [-4.781, -1.961, 6.467], [-1.605, -1.96, 6.47], [-6.375, -4.531, 7.267], [-6.373, -9.753, 7.284], [-6.362, -7.806, 7.271], [-3.21, -7.812, 7.327], [-3.195, -2.642, 7.354], [-6.382, -2.578, 7.358], [-3.185, -9.766, 7.426], [-3.181, -4.588, 7.426], [-6.365, -5.183, 9.024], [-3.157, -0.043, 9.048], [-6.364, -7.137, 9.168], [-3.205, -7.156, 9.272], [-3.216, -1.994, 9.279], [-6.384, -1.954, 9.292], [-6.394, -0.006, 9.328], [-3.167, -5.189, 9.333], [-7.96, -7.938, 9.76], [-7.866, -9.773, 10.106], [-4.856, -4.641, 10.115], [-4.808, -2.728, 10.089], [-4.796, -7.855, 10.1], [-4.867, -9.773, 10.125], [-1.481, -4.565, 10.134], [-1.608, -2.65, 10.112], [-6.393, -4.978, 11.893], [-6.393, -9.975, 11.912], [-5.376, -7.467, 12.403], [-1.9, -1.868, 12.513], [-5.103, -2.698, 12.588], [-2.307, -5.516, 13.14], [-8.646, -9.451, 13.219], [-3.233, -3.442, 14.35], [-6.451, -1.134, 14.364], [-3.366, -7.471, 14.45], [-4.423, -5.375, 16.06], [-4.437, -9.567, 16.057], [-4.343, -1.362, 16.071], [-1.153, -3.2, 16.085], [-7.615, -7.472, 16.194], [-2.168, -5.377, 17.667], [-5.366, -3.336, 17.744], [-2.191, -1.21, 17.743], [-8.559, -9.58, 17.663], [-5.403, -7.48, 17.702], [-3.148, -3.307, 19.29], [-6.36, -1.246, 19.291], [-6.405, -9.543, 19.282], [-3.162, -7.474, 19.241], [-6.373, -5.392, 19.283]]}, "structure_relaxed_in_r2scan": {"lattice_angstrom": [[-6.377, 0.0, 0.0], [-3.188, -10.388, 0.0], [0.951, -2.795, 36.052]], "species": ["Y", "Y", "Y", "Y", "Y", "S", "S", "S", "S", "S", "Y", "Y", "Ga", "Y", "Y", "N", "N", "Ga", "N", "N", "Ga", "N", "Ga", "Ga", "Ga", "N", "N", "N", "Ga", "Ga", "N", "N", "N", "Ga", "Ga", "Ga", "N", "N", "N", "N", "Ga", "N", "Ga", "Ga", "Ga", "Ga", "N", "Ga", "N", "Ga", "N", "Ga", "N", "Ga", "N", "Ga", "N", "Ga", "N", "Ga", "N", "Ga", "N", "Ga", "N", "Ga", "N", "Ga", "N", "Ga", "N", "Ga", "N", "Ga", "N", "Ga", "N", "Ga", "N", "Ga", "N", "Ga", "N", "Ga", "N", "Ga", "N", "Ga", "N", "Ga", "N", "Ga", "N", "Ga", "N", "Ga", "N", "Ga", "N", "Ga", "N", "Ga", "N", "Ga", "N", "Ga", "N", "Ga", "N", "Ga", "Ga", "Ga", "Ga", "N", "N", "N", "N", "N", "N", "Ga", "Ga", "Ga", "Ga", "N", "N", "Ga", "Ga", "N", "N", "N", "N", "Ga", "Ga", "Ga", "N", "N", "Ga", "Ga", "N", "N", "Ga", "Y", "Y", "S", "S", "S", "S", "S", "Y", "Y", "Y", "S", "S", "S", "S", "S", "Y", "Y", "Y", "Y", "Y", "S", "S", "S", "S", "S"], "cartesian_positions_angstrom": [[-5.15, -6.645, -15.393], [-5.072, -2.575, -15.327], [-1.913, -4.554, -15.356], [-8.348, -8.845, -15.229], [-1.914, -0.465, -15.266], [-2.893, -2.547, -13.753], [-2.987, -6.554, -13.949], [-6.073, -4.663, -13.635], [-6.036, -0.641, -13.71], [-6.041, -8.699, -13.711], [-7.463, -6.904, -12.186], [-0.822, -2.531, -12.054], [-4.032, -8.591, -11.746], [-4.829, 0.033, -10.654], [-4.732, -4.893, -10.585], [-4.772, -7.208, -10.358], [-4.917, -2.214, -10.336], [-7.933, -5.046, -10.12], [-7.927, -7.146, -10.084], [-1.609, -1.978, -10.067], [-1.593, -0.014, -10.153], [-6.371, -9.762, -9.225], [-3.251, -2.568, -9.244], [-6.298, -7.796, -9.237], [-3.178, -7.744, -9.216], [-3.189, -9.72, -9.17], [-3.142, -4.518, -9.139], [-6.362, -4.54, -9.103], [-6.384, -2.598, -9.102], [-3.195, 0.011, -7.392], [-6.349, -7.162, -7.372], [-3.22, -1.948, -7.375], [-3.195, -7.135, -7.364], [-3.185, -5.179, -7.346], [-6.367, -5.209, -7.333], [-6.372, 0.028, -7.363], [-6.379, -1.927, -7.307], [-4.789, -9.748, -6.434], [-7.963, -9.735, -6.436], [-4.777, -4.548, -6.413], [-7.961, -7.786, -6.466], [-1.59, -4.552, -6.413], [-4.775, -7.799, -6.439], [-1.616, -2.595, -6.45], [-4.785, -2.594, -6.423], [-1.594, -5.194, -4.598], [-7.969, -7.15, -4.604], [-4.781, -5.195, -4.597], [-4.781, -7.149, -4.591], [-7.969, -10.381, -4.61], [-4.782, -1.948, -4.582], [-4.784, -10.388, -4.61], [-1.6, -1.955, -4.596], [-3.188, -7.789, -3.682], [-3.188, -9.746, -3.682], [-6.377, -7.789, -3.682], [-6.377, -9.746, -3.682], [-6.377, -2.595, -3.682], [-6.377, -4.552, -3.682], [-3.188, -2.595, -3.682], [-3.188, -4.552, -3.682], [-6.377, -5.192, -1.841], [-6.377, -7.148, -1.841], [-3.188, -5.192, -1.841], [-3.188, -7.148, -1.841], [-6.377, -10.386, -1.841], [-3.188, -1.955, -1.841], [-3.188, -10.386, -1.841], [-6.377, -1.955, -1.841], [-7.971, -7.789, -0.92], [-7.971, -9.746, -0.92], [-4.783, -7.789, -0.92], [-4.783, -9.746, -0.92], [-4.783, -2.595, -0.92], [-4.783, -4.552, -0.92], [-1.594, -2.595, -0.92], [-1.594, -4.552, -0.92], [-4.783, -5.192, 0.92], [-4.783, -7.148, 0.92], [-1.594, -5.192, 0.92], [-7.971, -7.148, 0.92], [-4.783, -10.386, 0.92], [-1.594, -1.955, 0.92], [-7.971, -10.386, 0.92], [-4.783, -1.955, 0.92], [-6.377, -7.789, 1.841], [-6.377, -9.746, 1.841], [-3.188, -7.789, 1.841], [-3.188, -9.746, 1.841], [-3.188, -2.595, 1.841], [-3.188, -4.552, 1.841], [-6.377, -2.595, 1.841], [-6.377, -4.552, 1.841], [-3.188, -5.192, 3.682], [-3.188, -7.148, 3.682], [-6.377, -5.192, 3.682], [-6.377, -7.148, 3.682], [-3.188, -10.386, 3.682], [-6.377, -1.955, 3.682], [-6.377, -10.386, 3.682], [-3.188, -1.955, 3.682], [-4.778, -7.792, 4.58], [-4.774, -9.746, 4.602], [-7.977, -7.793, 4.587], [-7.978, -9.747, 4.604], [-1.595, -2.596, 4.597], [-1.601, -4.552, 4.601], [-4.783, -2.595, 4.596], [-4.774, -4.55, 4.601], [-1.564, -0.004, 6.427], [-7.994, -5.19, 6.428], [-4.752, -5.182, 6.431], [-4.806, -0.003, 6.433], [-4.772, -7.144, 6.436], [-7.989, -7.153, 6.447], [-4.782, -1.959, 6.462], [-1.604, -1.959, 6.463], [-6.374, -4.527, 7.262], [-6.37, -9.748, 7.269], [-6.369, -7.803, 7.288], [-3.208, -7.805, 7.356], [-3.194, -2.64, 7.368], [-6.382, -2.577, 7.37], [-3.186, -9.759, 7.419], [-3.18, -4.585, 7.421], [-6.364, -5.183, 9.037], [-3.151, -0.031, 9.05], [-6.376, -7.136, 9.142], [-3.206, -7.151, 9.276], [-3.212, -1.985, 9.246], [-6.383, -1.936, 9.261], [-6.39, 0.01, 9.348], [-3.168, -5.177, 9.363], [-7.957, -7.915, 9.835], [-7.853, -9.766, 10.074], [-4.863, -4.615, 10.093], [-4.808, -2.703, 10.101], [-4.815, -7.84, 10.127], [-4.871, -9.757, 10.106], [-1.473, -4.536, 10.102], [-1.606, -2.619, 10.126], [-6.424, -4.877, 11.946], [-6.43, -9.984, 11.951], [-5.476, -7.421, 12.334], [-1.846, -1.864, 12.429], [-5.044, -2.587, 12.502], [-2.401, -5.484, 12.959], [-8.757, -9.376, 13.014], [-3.21, -3.414, 14.332], [-6.422, -1.062, 14.337], [-3.343, -7.42, 14.428], [-4.409, -5.32, 15.939], [-4.429, -9.526, 15.932], [-4.285, -1.274, 15.927], [-1.085, -3.189, 15.933], [-7.573, -7.417, 16.029], [-2.125, -5.305, 17.537], [-5.323, -3.275, 17.608], [-2.159, -1.183, 17.611], [-8.51, -9.541, 17.518], [-5.381, -7.422, 17.565], [-3.14, -3.268, 19.18], [-6.349, -1.181, 19.168], [-6.397, -9.515, 19.151], [-3.14, -7.409, 19.084], [-6.328, -5.314, 19.156]]}}], "notes_on_the_results": {"notes": ["at electron barriers under 0.29 eV the Fermi level is inside r²SCAN's own conduction band, whose electrons may hold the barrier up", "the search could add or remove atoms at the chemical potentials given, as if from a reservoir, and the interface energy includes what that gained; had the two crystals been their only source, with pure elements left over, the same cells would give 1.17 J/m², or less if those elements reacted in turn"]}, "run_times": ["structure search with the learned potential PET-MAD (166 atoms): 467 s on 16 vCPUs (Intel Xeon).", "r²SCAN relaxation in our DFT code (166 atoms): 486 s on 16 vCPUs (AMD EPYC).", "r²SCAN single point in our DFT code (166 atoms): 1,205 s on 16 vCPUs (Intel Xeon)."]}